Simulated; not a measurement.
{"material": "Ru on CdZnTe₂(001)", "family": "semiconductors under one contact", "design": {"semiconductor": "CdZnTe2", "face": "(001)", "contact": "Ru"}, "name": "Ru on CdZnTe₂(001)", "semiconductor": "CdZnTe2", "semiconductor_face": "(001)", "contact": "Ru", "contact_structure": "hcp", "contact_space_group": "P6_3/mmc", "spin": "none, so any magnetic order is left out", "terminating_element": null, "segregated_element": null, "method": "Periodic cells of alternating semiconductor and contact, each with two interfaces and its own orientation of the contact, which takes the strain. The learned potential PET-MAD chose each cell's endings and arrangement. Our DFT code then relaxed all but the semiconductor's middle in r²SCAN (PAW, 480 eV). A barrier joins r²SCAN's Fermi level to the bulk's HSE06 band edges through the electrostatic potential in that middle, with spin–orbit coupling in the valence edge. It and the interface energy are means of the cell's two interfaces. The interface energy is against the bulk semiconductor and the strained contact, whose strain energy is the learned potential's, at the chemical potentials given, which are in the middle of any range that is left free, and against the pure element for any added atoms. That with no reservoir has each cell at the potentials that favour it least, of those that the two crystals allow with the difference between the two mixed elements held as given. A relaxation has settled once its forces are under 0.12 eV/Å and the next step promises under 0.03 eV, or once they are under 0.35 eV/Å and two steps have gained under 0.03 eV.", "check_against_measurements": {"summary": "The calculated electron barriers were compared with 84 published values, for cleanly laid metals and a few silicides on 16 semiconductors, and their difference between two semiconductors under one contact was 0.42 eV off (root mean square), or 0.38 eV without two partly finished cases. Diamond, SiC, GaN and ZnO were then set aside, as their barriers had been 0.6 to 1.2 eV off in separate checks of changing the contact, and on the other eleven it was 0.30 eV off, against 0.58 eV for predicting none, with barriers that were 0.16 eV too low on average, and nearly 0.4 eV on ZnS, ZnTe and CdTe. The difference between two contacts on one III–V crystal was worse than predicting none, and so was that between two nitrides or other such compounds on Si or Ge. On Ge, counting a later comparison, six of the seven contacts that were calculated under 0.35 eV measure 0.49 to 0.60. The ordered alloys, InAs, GaSb, AlSb, AlP, BP, BAs, BeTe, CdSe, the polar faces of CdS, compound contacts on any of these but Si and Ge, hole barriers, interface energies and the effect of changing the face are unchecked.", "properties": {"electron barrier": {"bar": "missed, with an error in a change of 0.42 eV, against a bar of 0.40 and 1.50 for predicting no change, once two partly finished cases are counted", "least_change_taken_as_resolved": "0.45 eV"}}, "failed": {"a barrier's change between two contacts on one III–V crystal": "an error in a change of 0.22 eV, against a bar of 0.40 and 0.17 for predicting no change", "a barrier's change between two nitrides or other such compounds on Si or Ge": "an error in a change of 0.36 eV, against a bar of 0.40 and 0.26 for predicting no change"}}, "notes": ["every interface is clean and at 0 K; the search lets the outer 3 to 4 Å of each crystal mix, which for a reactive metal can take up most or all of the contact, as that may be only 11 Å thick", "the search is short and can miss the lowest arrangement, and the barriers have no image lowering or band bending", "the k-mesh is shifted to leave out the zone's centre, so states at a band's very edge aren't sampled; a negative barrier means that the Fermi level lies in the band, and its size is rough", "VASP supplied the band edges' small steps from the k-mesh to the true extrema, and the spin–orbit shift", "the two mixed elements' chemical potentials differ as the energies of formation of CdTe and ZnTe do, or as nearly as the contact allows", "CdZnTe₂ is an ordered crystal, which stands for the alloy with equal parts", "a parent compound's calculated gap is 0.2 to 0.4 eV too narrow, so this crystal's is probably narrower than the real alloy's"], "caution": "Some of these results are doubtful; see the notes after them.", "electron_barrier_eV": 0.96, "hole_barrier_eV": 0.51, "hse06_band_gap_eV": 1.48, "interface_energy_J_per_m2": 1.56, "interface_energy_with_no_reservoir_J_per_m2": 1.81, "values_are": "means over the cells", "cells_without_a_result": 0, "barrier_standard_error_eV": 0.11, "barrier_standard_error_is": "from the difference between a cell's two interfaces", "chemical_potentials_against_the_elements_eV": {"Cd": -0.56, "Zn": -0.56, "Te": -0.56, "Ru": 0.0}, "cells": [{"contact_face": "(0001)", "contact_strains_percent": [4.5, 0.6], "area_angstrom2": 99.8, "formula": "Cd21Ru104Te46Zn20", "electron_barrier_eV": 0.84, "hole_barrier_eV": 0.64, "interface_energy_J_per_m2": 1.38, "rough_electron_barriers_at_the_semiconductors_upper_and_lower_faces_from_the_field_in_its_middle_eV": [1.08, 0.6], "depth_of_the_deepest_atom_whose_bonding_differs_from_the_bulks_angstrom": 3.6, "k_mesh": [4, 4, 1], "largest_force_eV_per_angstrom": 0.017, "relaxation_settled": true, "thickest_mixed_layer_angstrom": 0.1, "contact_atoms": 104, "contact_atoms_over_3.6_angstrom_from_the_semiconductors": 72, "structure_from_the_learned_potential": {"lattice_angstrom": [[4.468, 8.936, 0.0], [-8.936, 4.468, 0.0], [1.379, -3.321, 41.658]], "species": ["Ru", "Ru", "Ru", "Ru", "Ru", "Ru", "Ru", "Ru", "Ru", "Ru", "Ru", "Ru", "Ru", "Ru", "Ru", "Ru", "Ru", "Ru", "Ru", "Ru", "Ru", "Ru", "Ru", "Ru", "Ru", "Ru", "Ru", "Ru", "Ru", "Ru", "Te", "Te", "Te", "Te", "Te", "Te", "Cd", "Cd", "Cd", "Cd", "Cd", "Te", "Te", "Te", "Te", "Te", "Zn", "Zn", "Zn", "Zn", "Zn", "Te", "Te", "Te", "Te", "Te", "Cd", "Cd", "Cd", "Cd", "Cd", "Te", "Te", "Te", "Te", "Te", "Zn", "Zn", "Zn", "Zn", "Zn", "Te", "Te", "Te", "Te", "Te", "Cd", "Cd", "Cd", "Cd", "Cd", "Te", "Te", "Te", "Te", "Te", "Zn", "Zn", "Zn", "Zn", "Zn", "Te", "Te", "Te", "Te", "Te", "Cd", "Cd", "Cd", "Cd", "Cd", "Te", "Te", "Te", "Te", "Te", "Zn", "Cd", "Te", "Te", "Zn", "Zn", "Te", "Te", "Zn", "Te", "Ru", "Ru", "Ru", "Zn", "Ru", "Ru", "Ru", "Ru", "Ru", "Ru", "Ru", "Ru", "Ru", "Ru", "Ru", "Ru", "Ru", "Ru", "Ru", "Ru", "Ru", "Ru", "Ru", "Ru", "Ru", "Ru", "Ru", "Ru", "Ru", "Ru", "Ru", "Ru", "Ru", "Ru", "Ru", "Ru", "Ru", "Ru", "Ru", "Ru", "Ru", "Ru", "Ru", "Ru", "Ru", "Ru", "Ru", "Ru", "Ru", "Ru", "Ru", "Ru", "Ru", "Ru", "Ru", "Ru", "Ru", "Ru", "Ru", "Ru", "Ru", "Ru", "Ru", "Ru", "Ru", "Ru", "Ru", "Ru", "Ru", "Ru", "Ru", "Ru", "Ru", "Ru", "Ru"], "cartesian_positions_angstrom": [[3.084, 6.906, -16.684], [-0.848, 0.651, -16.682], [-2.914, 2.426, -16.67], [0.97, 8.702, -16.664], [-5.007, 4.215, -16.657], [-0.238, 3.37, -16.661], [-4.4, 6.907, -16.656], [-6.507, 8.686, -16.652], [-7.063, 6.013, -16.653], [-3.796, 9.59, -16.652], [-2.316, 5.117, -16.655], [0.333, 5.982, -16.645], [-3.208, 12.276, -16.638], [-1.716, 7.816, -16.635], [-1.119, 10.466, -16.627], [1.509, 7.142, -14.686], [0.243, 1.821, -14.684], [-5.95, 7.184, -14.619], [-5.383, 9.867, -14.616], [-1.265, 6.258, -14.614], [-4.778, 12.567, -14.606], [-4.463, 2.695, -14.603], [-3.904, 5.397, -14.599], [-2.718, 10.727, -14.592], [-3.271, 8.097, -14.579], [-1.811, 3.6, -14.587], [2.081, 9.862, -14.586], [-6.632, 4.529, -14.514], [-0.606, 8.963, -14.493], [0.832, 4.519, -14.474], [-4.999, 4.14, -12.511], [1.195, 8.435, -12.501], [-6.398, 8.665, -12.453], [-8.292, 5.064, -12.461], [-0.886, 4.843, -12.418], [-2.15, 9.32, -12.386], [-4.491, 11.115, -12.216], [-3.423, 6.691, -12.124], [-2.539, 2.327, -11.941], [-6.808, 6.645, -10.236], [2.1, 6.71, -10.084], [-4.442, 2.174, -9.514], [-4.226, 11.2, -9.312], [-4.239, 6.654, -9.337], [-0.386, 2.302, -9.258], [-0.408, 6.719, -9.194], [-4.413, 4.257, -7.926], [-4.435, 8.917, -7.834], [-0.009, 0.107, -7.802], [-0.026, 4.503, -7.788], [0.018, 9.022, -7.898], [-6.702, 4.468, -6.376], [2.234, 4.468, -6.376], [2.234, 8.936, -6.376], [-2.234, 4.468, -6.376], [-2.234, 8.936, -6.376], [-2.234, 11.169, -4.653], [-6.702, 6.702, -4.653], [2.234, 6.702, -4.653], [-2.234, 2.234, -4.653], [-2.234, 6.702, -4.653], [0.0, 11.169, -2.929], [-4.468, 6.702, -2.929], [-4.468, 11.169, -2.929], [0.0, 2.234, -2.929], [0.0, 6.702, -2.929], [-4.468, 4.468, -1.464], [-4.468, 8.936, -1.464], [0.0, 0.0, -1.464], [0.0, 4.468, -1.464], [0.0, 8.936, -1.464], [-6.702, 4.468, 0.0], [2.234, 4.468, 0.0], [2.234, 8.936, 0.0], [-2.234, 4.468, 0.0], [-2.234, 8.936, 0.0], [-2.234, 11.169, 1.724], [-6.702, 6.702, 1.724], [2.234, 6.702, 1.724], [-2.234, 2.234, 1.724], [-2.234, 6.702, 1.724], [0.0, 11.169, 3.447], [-4.468, 6.702, 3.447], [-4.468, 11.169, 3.447], [0.0, 2.234, 3.447], [0.0, 6.702, 3.447], [-4.468, 4.468, 4.912], [-4.468, 8.936, 4.912], [0.0, 0.0, 4.912], [0.0, 4.468, 4.912], [0.0, 8.936, 4.912], [-6.702, 4.468, 6.376], [2.234, 4.468, 6.376], [2.234, 8.936, 6.376], [-2.234, 4.468, 6.376], [-2.234, 8.936, 6.376], [-2.331, 11.154, 8.082], [-6.677, 6.677, 8.163], [2.382, 6.641, 8.161], [-2.047, 2.202, 8.089], [-2.368, 6.714, 8.124], [-4.43, 2.456, 9.546], [0.07, 2.926, 9.754], [-4.402, 11.719, 9.853], [-0.059, 6.587, 9.802], [-4.518, 6.443, 9.952], [0.117, 9.045, 10.338], [0.535, 1.593, 12.075], [-6.279, 4.005, 12.303], [2.259, 9.247, 12.315], [-5.173, 7.186, 12.341], [-4.006, 10.95, 12.335], [-1.84, 8.901, 12.377], [-2.854, 3.8, 12.39], [-0.706, 6.0, 12.385], [2.292, 5.302, 12.41], [-2.57, 2.028, 14.336], [-6.67, 5.676, 14.354], [-4.639, 3.897, 14.36], [0.168, 2.992, 14.412], [-0.491, 0.236, 14.436], [-3.446, 9.216, 14.459], [-6.039, 8.3, 14.486], [-5.508, 11.02, 14.484], [-2.827, 11.922, 14.475], [0.748, 5.649, 14.494], [-0.74, 10.108, 14.494], [-1.343, 7.42, 14.498], [-1.867, 4.819, 14.502], [-3.974, 6.541, 14.551], [1.351, 8.312, 14.554], [-7.793, 4.52, 16.486], [-5.135, 5.364, 16.5], [0.848, 9.868, 16.527], [-1.218, 11.647, 16.521], [-1.849, 8.966, 16.539], [-3.014, 3.581, 16.524], [-0.968, 1.799, 16.508], [-3.94, 10.724, 16.544], [-4.499, 8.059, 16.551], [2.937, 8.053, 16.553], [2.331, 5.361, 16.57], [0.215, 7.139, 16.571], [-7.193, 7.162, 16.55], [-2.398, 6.28, 16.587], [-0.329, 4.467, 16.584], [-2.824, 11.923, 18.636], [-3.417, 9.235, 18.676], [-4.017, 6.543, 18.67], [-4.603, 3.876, 18.643], [-0.435, 0.305, 18.647], [-5.504, 11.018, 18.669], [-6.094, 8.331, 18.668], [-6.689, 5.659, 18.649], [-2.519, 2.084, 18.65], [1.336, 8.338, 18.662], [0.75, 5.652, 18.678], [0.152, 2.954, 18.642], [-0.739, 10.132, 18.659], [-1.333, 7.462, 18.679], [-1.924, 4.757, 18.668], [-3.911, 10.749, 20.766], [-4.516, 8.054, 20.776], [-5.113, 5.374, 20.762], [-1.242, 11.638, 20.76], [2.926, 8.063, 20.762], [2.332, 5.369, 20.772], [-7.199, 7.162, 20.77], [-7.79, 4.484, 20.756], [0.844, 9.847, 20.766], [0.251, 7.164, 20.779], [-0.342, 4.476, 20.773], [-0.942, 1.802, 20.771], [-1.828, 8.957, 20.775], [-2.428, 6.27, 20.775], [-3.026, 3.587, 20.767], [-2.815, 11.922, 22.875], [-3.403, 9.235, 22.862], [-4.011, 6.538, 22.876], [-4.61, 3.873, 22.868], [-0.439, 0.292, 22.868], [-5.504, 11.019, 22.861], [-6.106, 8.328, 22.88], [-6.689, 5.657, 22.871], [-2.524, 2.079, 22.879], [1.343, 8.335, 22.875], [0.758, 5.654, 22.886], [0.156, 2.981, 22.876], [-0.732, 10.126, 22.88], [-1.325, 7.449, 22.88], [-1.92, 4.76, 22.877]]}, "structure_relaxed_in_r2scan": {"lattice_angstrom": [[4.468, 8.936, 0.0], [-8.936, 4.468, 0.0], [1.35, -3.339, 41.621]], "species": ["Ru", "Ru", "Ru", "Ru", "Ru", "Ru", "Ru", "Ru", "Ru", "Ru", "Ru", "Ru", "Ru", "Ru", "Ru", "Ru", "Ru", "Ru", "Ru", "Ru", "Ru", "Ru", "Ru", "Ru", "Ru", "Ru", "Ru", "Ru", "Ru", "Ru", "Te", "Te", "Te", "Te", "Te", "Te", "Cd", "Cd", "Cd", "Cd", "Cd", "Te", "Te", "Te", "Te", "Te", "Zn", "Zn", "Zn", "Zn", "Zn", "Te", "Te", "Te", "Te", "Te", "Cd", "Cd", "Cd", "Cd", "Cd", "Te", "Te", "Te", "Te", "Te", "Zn", "Zn", "Zn", "Zn", "Zn", "Te", "Te", "Te", "Te", "Te", "Cd", "Cd", "Cd", "Cd", "Cd", "Te", "Te", "Te", "Te", "Te", "Zn", "Zn", "Zn", "Zn", "Zn", "Te", "Te", "Te", "Te", "Te", "Cd", "Cd", "Cd", "Cd", "Cd", "Te", "Te", "Te", "Te", "Te", "Zn", "Cd", "Te", "Te", "Zn", "Zn", "Te", "Te", "Zn", "Te", "Ru", "Ru", "Ru", "Zn", "Ru", "Ru", "Ru", "Ru", "Ru", "Ru", "Ru", "Ru", "Ru", "Ru", "Ru", "Ru", "Ru", "Ru", "Ru", "Ru", "Ru", "Ru", "Ru", "Ru", "Ru", "Ru", "Ru", "Ru", "Ru", "Ru", "Ru", "Ru", "Ru", "Ru", "Ru", "Ru", "Ru", "Ru", "Ru", "Ru", "Ru", "Ru", "Ru", "Ru", "Ru", "Ru", "Ru", "Ru", "Ru", "Ru", "Ru", "Ru", "Ru", "Ru", "Ru", "Ru", "Ru", "Ru", "Ru", "Ru", "Ru", "Ru", "Ru", "Ru", "Ru", "Ru", "Ru", "Ru", "Ru", "Ru", "Ru", "Ru", "Ru", "Ru", "Ru"], "cartesian_positions_angstrom": [[3.083, 6.91, -16.684], [-0.832, 0.667, -16.68], [-2.896, 2.434, -16.681], [1.002, 8.706, -16.68], [-4.966, 4.229, -16.678], [-0.211, 3.378, -16.671], [-4.381, 6.915, -16.661], [-6.463, 8.702, -16.675], [-7.037, 6.044, -16.648], [-3.8, 9.595, -16.662], [-2.316, 5.127, -16.669], [0.381, 6.022, -16.644], [-3.181, 12.297, -16.659], [-1.682, 7.837, -16.649], [-1.083, 10.507, -16.633], [1.527, 7.192, -14.684], [0.256, 1.833, -14.699], [-5.933, 7.223, -14.627], [-5.393, 9.894, -14.622], [-1.255, 6.268, -14.653], [-4.753, 12.591, -14.642], [-4.432, 2.735, -14.621], [-3.907, 5.419, -14.614], [-2.718, 10.737, -14.634], [-3.249, 8.111, -14.622], [-1.792, 3.631, -14.629], [2.054, 9.873, -14.601], [-6.628, 4.554, -14.529], [-0.586, 9.004, -14.517], [0.825, 4.536, -14.495], [-4.994, 4.135, -12.508], [1.212, 8.441, -12.467], [-6.41, 8.663, -12.456], [-8.271, 5.062, -12.492], [-0.893, 4.86, -12.455], [-2.147, 9.34, -12.438], [-4.507, 11.125, -12.258], [-3.516, 6.74, -12.173], [-2.557, 2.342, -12.002], [-6.816, 6.685, -10.156], [2.123, 6.718, -10.003], [-4.462, 2.163, -9.525], [-4.184, 11.208, -9.344], [-4.23, 6.653, -9.35], [-0.42, 2.308, -9.282], [-0.406, 6.714, -9.202], [-4.417, 4.231, -7.919], [-4.437, 8.927, -7.842], [-0.011, 0.122, -7.807], [-0.028, 4.507, -7.793], [0.021, 9.02, -7.9], [-6.702, 4.468, -6.376], [2.234, 4.468, -6.376], [2.234, 8.936, -6.376], [-2.234, 4.468, -6.376], [-2.234, 8.936, -6.376], [-2.234, 11.169, -4.653], [-6.702, 6.702, -4.653], [2.234, 6.702, -4.653], [-2.234, 2.234, -4.653], [-2.234, 6.702, -4.653], [0.0, 11.169, -2.929], [-4.468, 6.702, -2.929], [-4.468, 11.169, -2.929], [0.0, 2.234, -2.929], [0.0, 6.702, -2.929], [-4.468, 4.468, -1.464], [-4.468, 8.936, -1.464], [0.0, 0.0, -1.464], [0.0, 4.468, -1.464], [0.0, 8.936, -1.464], [-6.702, 4.468, 0.0], [2.234, 4.468, 0.0], [2.234, 8.936, 0.0], [-2.234, 4.468, 0.0], [-2.234, 8.936, 0.0], [-2.234, 11.169, 1.724], [-6.702, 6.702, 1.724], [2.234, 6.702, 1.724], [-2.234, 2.234, 1.724], [-2.234, 6.702, 1.724], [0.0, 11.169, 3.447], [-4.468, 6.702, 3.447], [-4.468, 11.169, 3.447], [0.0, 2.234, 3.447], [0.0, 6.702, 3.447], [-4.468, 4.468, 4.912], [-4.468, 8.936, 4.912], [0.0, 0.0, 4.912], [0.0, 4.468, 4.912], [0.0, 8.936, 4.912], [-6.702, 4.468, 6.376], [2.234, 4.468, 6.376], [2.234, 8.936, 6.376], [-2.234, 4.468, 6.376], [-2.234, 8.936, 6.376], [-2.308, 11.152, 8.075], [-6.694, 6.682, 8.168], [2.376, 6.644, 8.15], [-2.073, 2.202, 8.087], [-2.375, 6.718, 8.121], [-4.431, 2.49, 9.571], [0.051, 2.904, 9.775], [-4.399, 11.699, 9.835], [-0.071, 6.58, 9.814], [-4.522, 6.466, 9.938], [0.048, 9.055, 10.259], [0.56, 1.624, 12.124], [-6.276, 4.007, 12.34], [2.276, 9.246, 12.352], [-5.056, 7.252, 12.335], [-4.054, 11.011, 12.339], [-1.859, 8.92, 12.377], [-2.867, 3.833, 12.451], [-0.692, 6.045, 12.402], [2.281, 5.282, 12.395], [-2.585, 2.001, 14.379], [-6.672, 5.642, 14.43], [-4.678, 3.883, 14.412], [0.177, 2.987, 14.455], [-0.511, 0.249, 14.47], [-3.429, 9.202, 14.495], [-6.028, 8.307, 14.498], [-5.516, 10.992, 14.497], [-2.834, 11.925, 14.516], [0.756, 5.662, 14.512], [-0.76, 10.092, 14.508], [-1.356, 7.434, 14.524], [-1.826, 4.837, 14.521], [-3.987, 6.551, 14.54], [1.358, 8.313, 14.576], [-7.799, 4.509, 16.512], [-5.101, 5.375, 16.515], [0.836, 9.86, 16.538], [-1.225, 11.627, 16.536], [-1.84, 8.965, 16.565], [-2.996, 3.588, 16.54], [-0.966, 1.802, 16.54], [-3.941, 10.726, 16.55], [-4.498, 8.034, 16.567], [2.933, 8.04, 16.558], [2.342, 5.361, 16.562], [0.226, 7.149, 16.575], [-7.197, 7.171, 16.58], [-2.431, 6.262, 16.583], [-0.327, 4.464, 16.605], [-2.833, 11.919, 18.609], [-3.418, 9.239, 18.648], [-4.022, 6.552, 18.661], [-4.599, 3.877, 18.614], [-0.432, 0.303, 18.628], [-5.503, 11.016, 18.64], [-6.095, 8.339, 18.65], [-6.694, 5.655, 18.634], [-2.526, 2.09, 18.637], [1.334, 8.349, 18.641], [0.762, 5.665, 18.663], [0.144, 2.962, 18.653], [-0.734, 10.132, 18.656], [-1.341, 7.457, 18.641], [-1.938, 4.762, 18.657], [-3.916, 10.746, 20.751], [-4.515, 8.065, 20.767], [-5.12, 5.378, 20.736], [-1.242, 11.64, 20.742], [2.929, 8.069, 20.746], [2.331, 5.379, 20.746], [-7.196, 7.16, 20.756], [-7.792, 4.49, 20.734], [0.841, 9.852, 20.748], [0.246, 7.172, 20.76], [-0.342, 4.494, 20.759], [-0.948, 1.801, 20.755], [-1.836, 8.962, 20.772], [-2.43, 6.276, 20.757], [-3.03, 3.597, 20.756], [-2.815, 11.923, 22.865], [-3.412, 9.232, 22.865], [-4.027, 6.541, 22.865], [-4.609, 3.876, 22.838], [-0.441, 0.288, 22.866], [-5.514, 11.021, 22.852], [-6.108, 8.334, 22.85], [-6.69, 5.66, 22.872], [-2.537, 2.089, 22.864], [1.351, 8.338, 22.85], [0.755, 5.662, 22.881], [0.154, 2.977, 22.853], [-0.73, 10.132, 22.877], [-1.331, 7.441, 22.869], [-1.923, 4.757, 22.876]]}}, {"contact_face": "(10-10)", "contact_strains_percent": [4.8, -0.9], "area_angstrom2": 119.8, "formula": "Cd24Ru119Te55Zn23", "electron_barrier_eV": 0.92, "hole_barrier_eV": 0.55, "interface_energy_J_per_m2": 1.58, "rough_electron_barriers_at_the_semiconductors_upper_and_lower_faces_from_the_field_in_its_middle_eV": [1.01, 0.84], "k_mesh": [4, 2, 1], "largest_force_eV_per_angstrom": 0.084, "relaxation_settled": true, "thickest_mixed_layer_angstrom": 0.0, "contact_atoms": 119, "contact_atoms_over_3.6_angstrom_from_the_semiconductors": 78, "structure_from_the_learned_potential": {"lattice_angstrom": [[8.936, 0.0, 0.0], [0.0, 13.403, 0.0], [3.446, 6.137, 40.576]], "species": ["Ru", "Ru", "Ru", "Ru", "Ru", "Ru", "Ru", "Ru", "Ru", "Ru", "Ru", "Ru", "Ru", "Ru", "Ru", "Ru", "Ru", "Ru", "Ru", "Ru", "Ru", "Ru", "Ru", "Ru", "Ru", "Ru", "Ru", "Ru", "Ru", "Ru", "Ru", "Ru", "Ru", "Ru", "Ru", "Ru", "Ru", "Ru", "Ru", "Ru", "Te", "Te", "Te", "Te", "Te", "Te", "Cd", "Cd", "Cd", "Cd", "Cd", "Cd", "Te", "Te", "Te", "Te", "Te", "Te", "Zn", "Zn", "Zn", "Zn", "Zn", "Zn", "Te", "Te", "Te", "Te", "Te", "Te", "Cd", "Cd", "Cd", "Cd", "Cd", "Cd", "Te", "Te", "Te", "Te", "Te", "Te", "Zn", "Zn", "Zn", "Zn", "Zn", "Zn", "Te", "Te", "Te", "Te", "Te", "Te", "Cd", "Cd", "Cd", "Cd", "Cd", "Cd", "Te", "Te", "Te", "Te", "Te", "Te", "Zn", "Zn", "Zn", "Zn", "Zn", "Zn", "Te", "Te", "Te", "Te", "Te", "Te", "Cd", "Cd", "Cd", "Cd", "Cd", "Cd", "Te", "Te", "Te", "Te", "Te", "Te", "Zn", "Zn", "Zn", "Zn", "Te", "Te", "Zn", "Te", "Te", "Te", "Te", "Te", "Ru", "Ru", "Ru", "Ru", "Ru", "Ru", "Ru", "Ru", "Ru", "Ru", "Ru", "Ru", "Ru", "Ru", "Ru", "Ru", "Ru", "Ru", "Ru", "Ru", "Ru", "Ru", "Ru", "Ru", "Ru", "Ru", "Ru", "Ru", "Ru", "Ru", "Ru", "Ru", "Ru", "Ru", "Ru", "Ru", "Ru", "Ru", "Ru", "Ru", "Ru", "Ru", "Ru", "Ru", "Ru", "Ru", "Ru", "Ru", "Ru", "Ru", "Ru", "Ru", "Ru", "Ru", "Ru", "Ru", "Ru", "Ru", "Ru", "Ru", "Ru", "Ru", "Ru", "Ru", "Ru", "Ru", "Ru", "Ru", "Ru", "Ru", "Ru", "Ru", "Ru", "Ru", "Ru", "Ru", "Ru", "Ru", "Ru"], "cartesian_positions_angstrom": [[0.248, 11.602, -16.999], [0.248, 6.254, -16.994], [4.716, 6.254, -16.993], [4.716, 11.602, -17.0], [0.244, 3.556, -16.98], [4.712, 3.555, -16.98], [4.712, 0.894, -16.984], [0.244, 0.894, -16.983], [0.248, 8.929, -16.92], [4.716, 8.928, -16.92], [2.476, 2.225, -16.235], [6.94, 4.91, -16.229], [2.471, 4.91, -16.229], [6.94, 12.944, -16.233], [6.944, 2.225, -16.235], [2.471, 12.944, -16.233], [6.948, 10.274, -16.17], [2.48, 7.583, -16.167], [6.949, 7.584, -16.168], [2.48, 10.274, -16.169], [0.287, 4.903, -14.748], [4.754, 4.903, -14.748], [4.755, 12.952, -14.751], [0.287, 12.952, -14.751], [0.235, 2.225, -14.722], [4.703, 2.225, -14.722], [4.723, 7.553, -14.669], [0.255, 7.553, -14.669], [0.255, 10.304, -14.672], [4.723, 10.305, -14.671], [6.884, 0.929, -13.977], [2.416, 0.929, -13.977], [2.413, 3.523, -13.977], [6.881, 3.523, -13.977], [2.464, 8.93, -13.892], [6.931, 8.93, -13.893], [6.964, 11.634, -13.889], [2.496, 11.634, -13.888], [6.97, 6.223, -13.886], [2.502, 6.223, -13.886], [4.677, 8.933, -12.4], [0.209, 8.932, -12.4], [4.017, 13.167, -12.291], [8.482, 4.682, -12.288], [4.015, 4.682, -12.288], [8.484, 13.167, -12.291], [2.021, 2.224, -11.407], [6.49, 2.224, -11.407], [6.603, 6.777, -11.121], [2.135, 6.777, -11.121], [6.609, 11.078, -11.117], [2.141, 11.078, -11.117], [8.85, 2.23, -9.418], [4.382, 2.231, -9.419], [8.891, 6.732, -9.25], [4.424, 6.732, -9.25], [8.895, 11.136, -9.247], [4.427, 11.136, -9.246], [0.003, 0.046, -7.865], [8.938, 4.418, -7.867], [8.943, 8.932, -7.793], [4.471, 13.45, -7.865], [4.47, 4.418, -7.867], [4.475, 8.932, -7.793], [6.702, 0.0, -6.376], [6.702, 4.468, -6.376], [6.702, 8.936, -6.376], [2.234, 13.403, -6.376], [2.234, 4.468, -6.376], [2.234, 8.936, -6.376], [6.702, 11.169, -4.653], [6.702, 2.234, -4.653], [6.702, 6.702, -4.653], [2.234, 11.169, -4.653], [2.234, 2.234, -4.653], [2.234, 6.702, -4.653], [0.0, 11.169, -2.929], [8.936, 2.234, -2.929], [0.0, 6.702, -2.929], [4.468, 11.169, -2.929], [4.468, 2.234, -2.929], [4.468, 6.702, -2.929], [0.0, 0.0, -1.464], [8.936, 4.468, -1.464], [8.936, 8.936, -1.464], [4.468, 13.403, -1.464], [4.468, 4.468, -1.464], [4.468, 8.936, -1.464], [6.702, 0.0, 0.0], [6.702, 4.468, 0.0], [6.702, 8.936, 0.0], [2.234, 13.403, 0.0], [2.234, 4.468, 0.0], [2.234, 8.936, 0.0], [6.702, 11.169, 1.724], [6.702, 2.234, 1.724], [6.702, 6.702, 1.724], [2.234, 11.169, 1.724], [2.234, 2.234, 1.724], [2.234, 6.702, 1.724], [0.0, 11.169, 3.447], [8.936, 2.234, 3.447], [0.0, 6.702, 3.447], [4.468, 11.169, 3.447], [4.468, 2.234, 3.447], [4.468, 6.702, 3.447], [0.0, 0.0, 4.912], [8.936, 4.468, 4.912], [8.936, 8.936, 4.912], [4.468, 13.403, 4.912], [4.468, 4.468, 4.912], [4.468, 8.936, 4.912], [6.702, 0.0, 6.376], [6.702, 4.468, 6.376], [6.702, 8.936, 6.376], [2.234, 13.403, 6.376], [2.234, 4.468, 6.376], [2.234, 8.936, 6.376], [6.607, 11.181, 8.11], [6.599, 2.258, 8.122], [6.739, 6.675, 8.118], [2.346, 11.186, 8.087], [2.194, 2.25, 8.125], [2.281, 6.658, 8.151], [8.851, 1.696, 9.678], [4.532, 7.198, 9.752], [4.391, 2.603, 9.829], [8.941, 6.227, 9.841], [4.469, 11.217, 9.917], [0.075, 11.084, 9.924], [0.306, 8.625, 10.375], [4.449, 0.23, 10.706], [8.646, 2.495, 12.073], [4.56, 6.372, 12.159], [2.282, 0.285, 12.551], [2.261, 8.494, 12.585], [0.594, 11.25, 12.574], [6.702, 0.219, 12.651], [5.96, 4.075, 12.71], [1.636, 4.41, 12.734], [5.941, 9.76, 12.813], [8.128, 7.024, 14.098], [8.195, 4.26, 14.218], [8.154, 9.771, 14.328], [3.738, 4.344, 14.312], [3.717, 9.746, 14.348], [3.64, 7.038, 14.355], [3.718, 1.638, 14.366], [3.708, 12.386, 14.376], [8.134, 1.638, 14.388], [8.175, 12.373, 14.414], [5.882, 5.689, 15.056], [1.461, 2.977, 15.072], [5.869, 8.351, 15.099], [1.496, 5.675, 15.087], [1.435, 0.321, 15.111], [1.451, 8.398, 15.101], [1.459, 11.056, 15.11], [5.917, 11.069, 15.124], [5.929, 2.972, 15.114], [5.886, 0.314, 15.145], [3.693, 0.325, 16.589], [8.167, 3.01, 16.593], [3.69, 3.001, 16.593], [3.696, 5.674, 16.591], [3.695, 8.385, 16.612], [8.148, 11.038, 16.626], [3.679, 11.054, 16.628], [8.164, 5.675, 16.611], [8.177, 0.315, 16.652], [8.157, 8.372, 16.641], [1.462, 4.336, 17.339], [5.925, 4.344, 17.342], [5.918, 9.705, 17.363], [1.454, 12.383, 17.381], [1.456, 9.715, 17.374], [1.452, 7.027, 17.366], [1.452, 1.662, 17.38], [5.924, 7.009, 17.374], [5.927, 1.665, 17.402], [5.921, 12.392, 17.416], [8.159, 1.67, 18.946], [3.687, 1.665, 18.944], [8.161, 4.349, 18.916], [3.692, 4.34, 18.938], [8.158, 7.018, 18.93], [3.69, 7.021, 18.931], [8.155, 9.693, 18.931], [3.689, 9.702, 18.945], [8.156, 12.387, 18.959], [3.686, 12.394, 18.96], [1.457, 3.003, 19.72], [5.926, 3.004, 19.721], [1.462, 5.68, 19.708], [5.921, 5.68, 19.711], [1.459, 8.362, 19.707], [5.921, 8.36, 19.708], [1.454, 11.044, 19.726], [5.924, 11.043, 19.726], [1.458, 0.331, 19.731], [5.923, 0.331, 19.737], [8.16, 2.998, 21.265], [3.692, 2.998, 21.26], [8.159, 5.674, 21.248], [3.69, 5.677, 21.249], [8.159, 8.365, 21.243], [3.691, 8.362, 21.242], [8.157, 11.048, 21.263], [3.69, 11.048, 21.258], [8.16, 0.332, 21.273], [3.69, 0.331, 21.27], [1.459, 4.338, 22.028], [5.929, 4.338, 22.029], [1.458, 7.018, 22.022], [5.928, 7.017, 22.022], [1.458, 9.706, 22.026], [5.927, 9.706, 22.028], [1.458, 12.392, 22.033], [5.928, 12.391, 22.035], [1.458, 1.666, 22.058], [5.926, 1.666, 22.06]]}, "structure_relaxed_in_r2scan": {"lattice_angstrom": [[8.936, 0.0, 0.0], [0.0, 13.403, 0.0], [3.457, 6.135, 40.579]], "species": ["Ru", "Ru", "Ru", "Ru", "Ru", "Ru", "Ru", "Ru", "Ru", "Ru", "Ru", "Ru", "Ru", "Ru", "Ru", "Ru", "Ru", "Ru", "Ru", "Ru", "Ru", "Ru", "Ru", "Ru", "Ru", "Ru", "Ru", "Ru", "Ru", "Ru", "Ru", "Ru", "Ru", "Ru", "Ru", "Ru", "Ru", "Ru", "Ru", "Ru", "Te", "Te", "Te", "Te", "Te", "Te", "Cd", "Cd", "Cd", "Cd", "Cd", "Cd", "Te", "Te", "Te", "Te", "Te", "Te", "Zn", "Zn", "Zn", "Zn", "Zn", "Zn", "Te", "Te", "Te", "Te", "Te", "Te", "Cd", "Cd", "Cd", "Cd", "Cd", "Cd", "Te", "Te", "Te", "Te", "Te", "Te", "Zn", "Zn", "Zn", "Zn", "Zn", "Zn", "Te", "Te", "Te", "Te", "Te", "Te", "Cd", "Cd", "Cd", "Cd", "Cd", "Cd", "Te", "Te", "Te", "Te", "Te", "Te", "Zn", "Zn", "Zn", "Zn", "Zn", "Zn", "Te", "Te", "Te", "Te", "Te", "Te", "Cd", "Cd", "Cd", "Cd", "Cd", "Cd", "Te", "Te", "Te", "Te", "Te", "Te", "Zn", "Zn", "Zn", "Zn", "Te", "Te", "Zn", "Te", "Te", "Te", "Te", "Te", "Ru", "Ru", "Ru", "Ru", "Ru", "Ru", "Ru", "Ru", "Ru", "Ru", "Ru", "Ru", "Ru", "Ru", "Ru", "Ru", "Ru", "Ru", "Ru", "Ru", "Ru", "Ru", "Ru", "Ru", "Ru", "Ru", "Ru", "Ru", "Ru", "Ru", "Ru", "Ru", "Ru", "Ru", "Ru", "Ru", "Ru", "Ru", "Ru", "Ru", "Ru", "Ru", "Ru", "Ru", "Ru", "Ru", "Ru", "Ru", "Ru", "Ru", "Ru", "Ru", "Ru", "Ru", "Ru", "Ru", "Ru", "Ru", "Ru", "Ru", "Ru", "Ru", "Ru", "Ru", "Ru", "Ru", "Ru", "Ru", "Ru", "Ru", "Ru", "Ru", "Ru", "Ru", "Ru", "Ru", "Ru", "Ru", "Ru"], "cartesian_positions_angstrom": [[0.242, 11.607, -17.003], [0.238, 6.258, -16.996], [4.707, 6.257, -16.997], [4.708, 11.609, -17.004], [0.207, 3.558, -16.97], [4.675, 3.557, -16.971], [4.68, 0.895, -16.966], [0.212, 0.895, -16.965], [0.225, 8.93, -16.924], [4.693, 8.929, -16.927], [2.52, 2.223, -16.221], [6.944, 4.914, -16.224], [2.478, 4.914, -16.221], [6.942, 12.944, -16.223], [6.987, 2.224, -16.222], [2.478, 12.945, -16.226], [6.955, 10.286, -16.157], [2.487, 7.577, -16.165], [6.955, 7.577, -16.163], [2.491, 10.284, -16.16], [0.291, 4.922, -14.765], [4.761, 4.921, -14.763], [4.759, 12.935, -14.76], [0.291, 12.933, -14.762], [0.212, 2.23, -14.719], [4.681, 2.228, -14.718], [4.701, 7.558, -14.695], [0.232, 7.558, -14.694], [0.234, 10.302, -14.686], [4.698, 10.302, -14.684], [6.851, 0.926, -13.957], [2.377, 0.924, -13.957], [2.382, 3.529, -13.959], [6.852, 3.529, -13.959], [2.436, 8.93, -13.898], [6.904, 8.928, -13.902], [6.958, 11.643, -13.878], [2.49, 11.642, -13.875], [6.961, 6.214, -13.874], [2.494, 6.216, -13.876], [4.649, 8.928, -12.424], [0.179, 8.929, -12.425], [4.05, 13.196, -12.32], [8.536, 4.657, -12.325], [4.064, 4.661, -12.325], [8.519, 13.195, -12.32], [2.014, 2.224, -11.412], [6.481, 2.224, -11.413], [6.621, 6.77, -11.139], [2.155, 6.773, -11.141], [6.618, 11.082, -11.141], [2.153, 11.076, -11.14], [8.84, 2.23, -9.414], [4.372, 2.231, -9.415], [8.901, 6.728, -9.263], [4.433, 6.728, -9.26], [8.9, 11.135, -9.263], [4.432, 11.136, -9.262], [0.004, 0.048, -7.862], [8.94, 4.413, -7.861], [8.943, 8.931, -7.795], [4.471, 13.454, -7.862], [4.472, 4.413, -7.861], [4.475, 8.932, -7.794], [6.702, 0.0, -6.376], [6.702, 4.468, -6.376], [6.702, 8.936, -6.376], [2.234, 13.403, -6.376], [2.234, 4.468, -6.376], [2.234, 8.936, -6.376], [6.702, 11.169, -4.653], [6.702, 2.234, -4.653], [6.702, 6.702, -4.653], [2.234, 11.169, -4.653], [2.234, 2.234, -4.653], [2.234, 6.702, -4.653], [0.0, 11.169, -2.929], [8.936, 2.234, -2.929], [0.0, 6.702, -2.929], [4.468, 11.169, -2.929], [4.468, 2.234, -2.929], [4.468, 6.702, -2.929], [0.0, 0.0, -1.464], [8.936, 4.468, -1.464], [8.936, 8.936, -1.464], [4.468, 13.403, -1.464], [4.468, 4.468, -1.464], [4.468, 8.936, -1.464], [6.702, 0.0, 0.0], [6.702, 4.468, 0.0], [6.702, 8.936, 0.0], [2.234, 13.403, 0.0], [2.234, 4.468, 0.0], [2.234, 8.936, 0.0], [6.702, 11.169, 1.724], [6.702, 2.234, 1.724], [6.702, 6.702, 1.724], [2.234, 11.169, 1.724], [2.234, 2.234, 1.724], [2.234, 6.702, 1.724], [0.0, 11.169, 3.447], [8.936, 2.234, 3.447], [0.0, 6.702, 3.447], [4.468, 11.169, 3.447], [4.468, 2.234, 3.447], [4.468, 6.702, 3.447], [0.0, 0.0, 4.912], [8.936, 4.468, 4.912], [8.936, 8.936, 4.912], [4.468, 13.403, 4.912], [4.468, 4.468, 4.912], [4.468, 8.936, 4.912], [6.702, 0.0, 6.376], [6.702, 4.468, 6.376], [6.702, 8.936, 6.376], [2.234, 13.403, 6.376], [2.234, 4.468, 6.376], [2.234, 8.936, 6.376], [6.588, 11.178, 8.09], [6.601, 2.262, 8.116], [6.725, 6.677, 8.115], [2.346, 11.182, 8.062], [2.169, 2.251, 8.112], [2.244, 6.658, 8.158], [8.85, 1.726, 9.703], [4.513, 7.165, 9.772], [4.377, 2.634, 9.796], [8.911, 6.241, 9.854], [4.454, 11.179, 9.898], [0.058, 11.106, 9.86], [0.258, 8.649, 10.33], [4.438, 0.226, 10.446], [8.704, 2.482, 12.122], [4.498, 6.288, 12.166], [2.331, 0.219, 12.599], [2.246, 8.536, 12.611], [0.407, 11.216, 12.502], [6.727, 0.22, 12.661], [5.98, 4.054, 12.741], [1.646, 4.406, 12.76], [5.935, 9.744, 12.838], [8.127, 7.023, 14.226], [8.206, 4.253, 14.249], [8.171, 9.774, 14.339], [3.747, 4.36, 14.322], [3.724, 9.721, 14.381], [3.653, 7.038, 14.358], [3.753, 1.642, 14.371], [3.756, 12.381, 14.407], [8.144, 1.634, 14.4], [8.198, 12.383, 14.423], [5.865, 5.682, 15.101], [1.478, 2.972, 15.098], [5.854, 8.356, 15.121], [1.522, 5.668, 15.123], [1.437, 0.333, 15.104], [1.484, 8.382, 15.123], [1.454, 11.054, 15.129], [5.932, 11.054, 15.151], [5.934, 2.98, 15.139], [5.89, 0.32, 15.145], [3.686, 0.328, 16.624], [8.149, 2.997, 16.605], [3.673, 2.998, 16.614], [3.685, 5.689, 16.627], [3.695, 8.37, 16.648], [8.125, 11.049, 16.643], [3.651, 11.051, 16.647], [8.156, 5.677, 16.652], [8.165, 0.324, 16.667], [8.174, 8.363, 16.666], [1.475, 4.331, 17.36], [5.937, 4.339, 17.362], [5.942, 9.705, 17.381], [1.474, 12.381, 17.378], [1.471, 9.722, 17.388], [1.463, 7.023, 17.382], [1.458, 1.662, 17.391], [5.896, 7.003, 17.391], [5.933, 1.66, 17.413], [5.944, 12.391, 17.415], [8.171, 1.673, 18.962], [3.702, 1.667, 18.965], [8.153, 4.34, 18.938], [3.686, 4.337, 18.957], [8.169, 7.023, 18.942], [3.695, 7.02, 18.96], [8.151, 9.697, 18.954], [3.693, 9.706, 18.968], [8.174, 12.385, 18.969], [3.701, 12.389, 18.971], [1.457, 3.0, 19.736], [5.923, 3.004, 19.738], [1.465, 5.677, 19.718], [5.927, 5.681, 19.72], [1.464, 8.362, 19.726], [5.934, 8.358, 19.726], [1.455, 11.043, 19.73], [5.92, 11.04, 19.732], [1.465, 0.329, 19.739], [5.926, 0.328, 19.747], [8.164, 2.997, 21.268], [3.695, 2.998, 21.265], [8.166, 5.673, 21.26], [3.689, 5.675, 21.264], [8.171, 8.363, 21.258], [3.704, 8.363, 21.261], [8.164, 11.047, 21.27], [3.699, 11.048, 21.268], [8.158, 0.329, 21.281], [3.693, 0.329, 21.28], [1.448, 4.341, 22.032], [5.916, 4.34, 22.033], [1.448, 7.021, 22.027], [5.918, 7.022, 22.029], [1.45, 9.701, 22.026], [5.92, 9.698, 22.028], [1.449, 12.387, 22.037], [5.919, 12.387, 22.043], [1.465, 1.664, 22.061], [5.933, 1.667, 22.064]]}}, {"contact_face": "(10-10)", "contact_strains_percent": [4.5, -0.6], "area_angstrom2": 119.8, "formula": "Cd24Ru118Te55Zn24", "electron_barrier_eV": 0.9, "hole_barrier_eV": 0.58, "interface_energy_J_per_m2": 1.71, "rough_electron_barriers_at_the_semiconductors_upper_and_lower_faces_from_the_field_in_its_middle_eV": [0.95, 0.85], "depth_of_the_deepest_atom_whose_bonding_differs_from_the_bulks_angstrom": 3.5, "k_mesh": [4, 2, 1], "largest_force_eV_per_angstrom": 0.047, "relaxation_settled": true, "thickest_mixed_layer_angstrom": 0.0, "contact_atoms": 118, "contact_atoms_over_3.6_angstrom_from_the_semiconductors": 76, "structure_from_the_learned_potential": {"lattice_angstrom": [[-8.936, 0.0, 0.0], [-4.468, -13.403, 0.0], [-0.025, -5.614, 40.435]], "species": ["Ru", "Ru", "Ru", "Ru", "Ru", "Ru", "Ru", "Ru", "Ru", "Ru", "Ru", "Ru", "Ru", "Ru", "Ru", "Ru", "Ru", "Ru", "Ru", "Ru", "Ru", "Ru", "Ru", "Ru", "Ru", "Ru", "Ru", "Ru", "Ru", "Ru", "Ru", "Ru", "Ru", "Ru", "Ru", "Ru", "Ru", "Ru", "Ru", "Ru", "Te", "Te", "Te", "Te", "Te", "Te", "Cd", "Cd", "Cd", "Cd", "Cd", "Cd", "Te", "Te", "Te", "Te", "Te", "Te", "Zn", "Zn", "Zn", "Zn", "Zn", "Zn", "Te", "Te", "Te", "Te", "Te", "Te", "Cd", "Cd", "Cd", "Cd", "Cd", "Cd", "Te", "Te", "Te", "Te", "Te", "Te", "Zn", "Zn", "Zn", "Zn", "Zn", "Zn", "Te", "Te", "Te", "Te", "Te", "Te", "Cd", "Cd", "Cd", "Cd", "Cd", "Cd", "Te", "Te", "Te", "Te", "Te", "Te", "Zn", "Zn", "Zn", "Zn", "Zn", "Zn", "Te", "Te", "Te", "Te", "Te", "Te", "Cd", "Cd", "Cd", "Cd", "Cd", "Cd", "Te", "Te", "Te", "Te", "Te", "Te", "Zn", "Zn", "Te", "Zn", "Zn", "Zn", "Te", "Te", "Zn", "Te", "Te", "Te", "Te", "Ru", "Ru", "Ru", "Ru", "Ru", "Ru", "Ru", "Ru", "Ru", "Ru", "Ru", "Ru", "Ru", "Ru", "Ru", "Ru", "Ru", "Ru", "Ru", "Ru", "Ru", "Ru", "Ru", "Ru", "Ru", "Ru", "Ru", "Ru", "Ru", "Ru", "Ru", "Ru", "Ru", "Ru", "Ru", "Ru", "Ru", "Ru", "Ru", "Ru", "Ru", "Ru", "Ru", "Ru", "Ru", "Ru", "Ru", "Ru", "Ru", "Ru", "Ru", "Ru", "Ru", "Ru", "Ru", "Ru", "Ru", "Ru", "Ru", "Ru", "Ru", "Ru", "Ru", "Ru", "Ru", "Ru", "Ru", "Ru", "Ru", "Ru", "Ru", "Ru", "Ru", "Ru", "Ru", "Ru", "Ru", "Ru"], "cartesian_positions_angstrom": [[-11.006, -7.68, -17.139], [-10.121, -10.331, -17.116], [-6.986, -6.321, -17.123], [-5.214, -11.649, -17.105], [-7.898, -3.603, -17.107], [-8.775, -0.982, -17.088], [-3.868, -2.299, -17.08], [-2.978, -4.973, -17.087], [-6.112, -9.011, -17.087], [-9.216, -13.023, -17.06], [-9.448, -5.662, -16.39], [-11.673, -12.349, -16.356], [-3.645, -9.654, -16.357], [-5.44, -4.295, -16.354], [-4.525, -7.01, -16.356], [-1.426, -2.964, -16.348], [-2.302, -0.283, -16.337], [-8.552, -8.317, -16.337], [-6.311, -1.633, -16.319], [-7.667, -11.01, -16.309], [-4.734, -12.974, -14.902], [-7.47, -4.966, -14.903], [-2.495, -6.375, -14.893], [-10.571, -9.012, -14.877], [-6.534, -7.637, -14.862], [-9.691, -11.645, -14.82], [-8.334, -2.322, -14.826], [-3.445, -3.59, -14.824], [-5.628, -10.338, -14.804], [-4.316, -0.996, -14.772], [-9.929, -4.314, -14.111], [-4.037, -8.332, -14.099], [-8.96, -6.972, -14.087], [-4.97, -5.636, -14.084], [-1.803, -1.622, -14.056], [-6.83, -0.347, -14.058], [-12.137, -11.005, -14.049], [-8.082, -9.646, -14.013], [-7.192, -12.325, -13.988], [-5.947, -2.983, -13.983], [-9.344, -12.91, -12.526], [-6.045, -8.732, -12.49], [-2.858, -5.328, -12.51], [-5.139, -13.23, -12.402], [-6.943, -5.022, -12.397], [-10.018, -8.726, -12.377], [-3.712, -2.375, -12.176], [-9.606, -2.886, -11.826], [-6.624, -2.096, -11.327], [-11.57, -11.059, -11.261], [-6.991, -11.157, -11.139], [-11.167, -6.836, -9.981], [-4.375, -2.243, -9.391], [-9.146, -11.111, -9.318], [-8.739, -2.271, -9.285], [-8.592, -6.717, -9.303], [-4.648, -11.102, -9.29], [-4.817, -6.731, -9.301], [-8.92, -8.904, -7.822], [-8.91, -4.54, -7.822], [-4.483, -8.883, -7.799], [-4.477, -4.5, -7.876], [-4.462, 0.022, -7.904], [-0.007, 0.047, -7.859], [-11.169, -8.936, -6.376], [-2.234, -4.468, -6.376], [-6.702, -8.936, -6.376], [-6.702, -4.468, -6.376], [-6.702, 0.0, -6.376], [-2.234, 0.0, -6.376], [-11.169, -11.169, -4.653], [-2.234, -6.702, -4.653], [-6.702, -11.169, -4.653], [-6.702, -6.702, -4.653], [-6.702, -2.234, -4.653], [-2.234, -2.234, -4.653], [-8.936, -11.169, -2.929], [-8.936, -6.702, -2.929], [-4.468, -11.169, -2.929], [-4.468, -6.702, -2.929], [-4.468, -2.234, -2.929], [-8.936, -2.234, -2.929], [-8.936, -8.936, -1.464], [-8.936, -4.468, -1.464], [-4.468, -8.936, -1.464], [-4.468, -4.468, -1.464], [-4.468, 0.0, -1.464], [0.0, 0.0, -1.464], [-11.169, -8.936, 0.0], [-2.234, -4.468, 0.0], [-6.702, -8.936, 0.0], [-6.702, -4.468, 0.0], [-6.702, 0.0, 0.0], [-2.234, 0.0, 0.0], [-11.169, -11.169, 1.724], [-2.234, -6.702, 1.724], [-6.702, -11.169, 1.724], [-6.702, -6.702, 1.724], [-6.702, -2.234, 1.724], [-2.234, -2.234, 1.724], [-8.936, -11.169, 3.447], [-8.936, -6.702, 3.447], [-4.468, -11.169, 3.447], [-4.468, -6.702, 3.447], [-4.468, -2.234, 3.447], [-8.936, -2.234, 3.447], [-8.936, -8.936, 4.912], [-8.936, -4.468, 4.912], [-4.468, -8.936, 4.912], [-4.468, -4.468, 4.912], [-4.468, 0.0, 4.912], [0.0, 0.0, 4.912], [-11.169, -8.936, 6.376], [-2.234, -4.468, 6.376], [-6.702, -8.936, 6.376], [-6.702, -4.468, 6.376], [-6.702, 0.0, 6.376], [-2.234, 0.0, 6.376], [-11.209, -11.167, 8.158], [-2.33, -6.715, 8.038], [-6.733, -11.162, 8.22], [-6.929, -6.706, 8.057], [-6.62, -2.221, 8.097], [-2.052, -2.202, 8.146], [-4.464, -12.011, 9.669], [-4.627, -6.913, 9.633], [-9.022, -10.636, 9.788], [-4.35, -2.049, 9.797], [-9.12, -6.578, 9.864], [-8.702, -2.445, 10.092], [-4.306, -4.502, 10.108], [-8.879, -4.582, 11.651], [-11.937, -8.931, 11.943], [-9.387, -7.867, 12.159], [-12.803, -11.947, 12.213], [-7.984, -1.104, 12.225], [-6.325, -9.982, 12.321], [-8.987, -12.934, 12.427], [-9.69, -10.329, 12.454], [-2.737, -4.728, 12.556], [-6.612, -6.079, 12.574], [-5.715, -2.539, 13.732], [-1.625, -1.207, 13.756], [-11.155, -13.164, 13.965], [-7.12, -11.828, 14.027], [-9.636, -4.006, 14.068], [-11.92, -10.54, 14.106], [-8.007, -9.241, 14.112], [-8.712, -6.538, 14.173], [-3.902, -7.937, 14.161], [-4.714, -5.321, 14.182], [-3.209, -3.175, 14.819], [-4.627, -12.573, 14.823], [-10.368, -8.528, 14.856], [-8.146, -1.886, 14.833], [-4.153, -0.569, 14.839], [-7.196, -4.509, 14.843], [-5.472, -9.91, 14.841], [-2.263, -6.007, 14.878], [-9.52, -11.258, 14.867], [-6.307, -7.301, 14.921], [-11.516, -11.942, 16.368], [-7.481, -10.596, 16.37], [-3.462, -9.24, 16.383], [-8.352, -7.907, 16.408], [-9.229, -5.215, 16.396], [-6.618, -13.249, 16.399], [-6.148, -1.178, 16.398], [-4.317, -6.591, 16.436], [-1.203, -2.574, 16.412], [-5.195, -3.901, 16.42], [-9.933, -9.922, 17.101], [-8.622, -0.527, 17.09], [-5.012, -11.265, 17.105], [-2.754, -4.576, 17.11], [-6.793, -5.895, 17.123], [-10.801, -7.261, 17.145], [-7.66, -3.213, 17.119], [-9.055, -12.591, 17.121], [-3.666, -1.894, 17.125], [-5.9, -8.605, 17.153], [-1.663, -1.207, 18.688], [-11.051, -13.287, 18.67], [-7.022, -11.94, 18.671], [-9.697, -3.877, 18.679], [-5.679, -2.541, 18.699], [-3.884, -7.924, 18.724], [-8.804, -6.563, 18.713], [-4.789, -5.204, 18.692], [-11.94, -10.583, 18.693], [-7.919, -9.255, 18.704], [-3.219, -3.221, 19.45], [-8.143, -1.876, 19.443], [-4.116, -0.536, 19.445], [-2.332, -5.884, 19.455], [-7.247, -4.557, 19.457], [-5.46, -9.933, 19.46], [-10.369, -8.584, 19.464], [-6.345, -7.231, 19.451], [-4.56, -12.599, 19.442], [-9.482, -11.269, 19.443], [-1.215, -2.55, 21.004], [-6.128, -1.209, 20.994], [-6.569, -13.275, 21.003], [-9.253, -5.23, 21.025], [-5.228, -3.9, 21.017], [-3.445, -9.254, 21.018], [-8.356, -7.905, 21.005], [-4.341, -6.56, 21.022], [-11.489, -11.934, 21.009], [-7.471, -10.589, 21.013], [-2.777, -4.556, 21.774], [-7.691, -3.214, 21.754], [-3.669, -1.88, 21.759], [-10.819, -7.24, 21.77], [-6.789, -5.9, 21.783], [-5.008, -11.262, 21.761], [-9.93, -9.916, 21.756], [-5.901, -8.575, 21.764], [-8.586, -0.55, 21.752], [-9.02, -12.612, 21.747]]}, "structure_relaxed_in_r2scan": {"lattice_angstrom": [[-8.936, 0.0, 0.0], [-4.468, -13.403, 0.0], [-0.027, -5.607, 40.421]], "species": ["Ru", "Ru", "Ru", "Ru", "Ru", "Ru", "Ru", "Ru", "Ru", "Ru", "Ru", "Ru", "Ru", "Ru", "Ru", "Ru", "Ru", "Ru", "Ru", "Ru", "Ru", "Ru", "Ru", "Ru", "Ru", "Ru", "Ru", "Ru", "Ru", "Ru", "Ru", "Ru", "Ru", "Ru", "Ru", "Ru", "Ru", "Ru", "Ru", "Ru", "Te", "Te", "Te", "Te", "Te", "Te", "Cd", "Cd", "Cd", "Cd", "Cd", "Cd", "Te", "Te", "Te", "Te", "Te", "Te", "Zn", "Zn", "Zn", "Zn", "Zn", "Zn", "Te", "Te", "Te", "Te", "Te", "Te", "Cd", "Cd", "Cd", "Cd", "Cd", "Cd", "Te", "Te", "Te", "Te", "Te", "Te", "Zn", "Zn", "Zn", "Zn", "Zn", "Zn", "Te", "Te", "Te", "Te", "Te", "Te", "Cd", "Cd", "Cd", "Cd", "Cd", "Cd", "Te", "Te", "Te", "Te", "Te", "Te", "Zn", "Zn", "Zn", "Zn", "Zn", "Zn", "Te", "Te", "Te", "Te", "Te", "Te", "Cd", "Cd", "Cd", "Cd", "Cd", "Cd", "Te", "Te", "Te", "Te", "Te", "Te", "Zn", "Zn", "Te", "Zn", "Zn", "Zn", "Te", "Te", "Zn", "Te", "Te", "Te", "Te", "Ru", "Ru", "Ru", "Ru", "Ru", "Ru", "Ru", "Ru", "Ru", "Ru", "Ru", "Ru", "Ru", "Ru", "Ru", "Ru", "Ru", "Ru", "Ru", "Ru", "Ru", "Ru", "Ru", "Ru", "Ru", "Ru", "Ru", "Ru", "Ru", "Ru", "Ru", "Ru", "Ru", "Ru", "Ru", "Ru", "Ru", "Ru", "Ru", "Ru", "Ru", "Ru", "Ru", "Ru", "Ru", "Ru", "Ru", "Ru", "Ru", "Ru", "Ru", "Ru", "Ru", "Ru", "Ru", "Ru", "Ru", "Ru", "Ru", "Ru", "Ru", "Ru", "Ru", "Ru", "Ru", "Ru", "Ru", "Ru", "Ru", "Ru", "Ru", "Ru", "Ru", "Ru", "Ru", "Ru", "Ru", "Ru"], "cartesian_positions_angstrom": [[-10.982, -7.693, -17.126], [-10.11, -10.342, -17.105], [-6.983, -6.313, -17.119], [-5.205, -11.662, -17.104], [-7.883, -3.613, -17.107], [-8.77, -0.979, -17.082], [-3.859, -2.306, -17.084], [-2.97, -4.969, -17.088], [-6.084, -9.013, -17.086], [-9.212, -13.023, -17.057], [-9.451, -5.662, -16.37], [-11.67, -12.355, -16.336], [-3.628, -9.676, -16.343], [-5.437, -4.287, -16.35], [-4.514, -7.003, -16.357], [-1.413, -2.968, -16.344], [-2.298, -0.286, -16.322], [-8.537, -8.332, -16.338], [-6.31, -1.641, -16.318], [-7.659, -11.009, -16.304], [-4.745, -12.974, -14.91], [-7.458, -4.971, -14.901], [-2.498, -6.374, -14.898], [-10.549, -9.013, -14.87], [-6.519, -7.656, -14.866], [-9.678, -11.662, -14.828], [-8.325, -2.346, -14.837], [-3.433, -3.591, -14.835], [-5.619, -10.335, -14.808], [-4.324, -0.971, -14.786], [-9.931, -4.314, -14.105], [-4.011, -8.334, -14.09], [-8.925, -6.972, -14.096], [-4.954, -5.629, -14.108], [-1.789, -1.608, -14.073], [-6.852, -0.354, -14.049], [-12.136, -11.022, -14.048], [-8.083, -9.648, -14.004], [-7.19, -12.332, -13.999], [-5.931, -3.006, -14.017], [-9.358, -12.918, -12.531], [-6.024, -8.726, -12.503], [-2.853, -5.389, -12.514], [-5.13, -13.232, -12.409], [-6.893, -5.027, -12.392], [-10.001, -8.69, -12.38], [-3.73, -2.395, -12.234], [-9.664, -2.894, -11.818], [-6.664, -2.059, -11.402], [-11.6, -11.024, -11.275], [-7.058, -11.156, -11.207], [-11.186, -6.784, -9.878], [-4.379, -2.244, -9.441], [-9.17, -11.104, -9.316], [-8.742, -2.262, -9.298], [-8.586, -6.704, -9.306], [-4.689, -11.088, -9.31], [-4.85, -6.724, -9.297], [-8.919, -8.888, -7.824], [-8.908, -4.533, -7.82], [-4.484, -8.876, -7.8], [-4.482, -4.491, -7.887], [-4.461, 0.021, -7.914], [-0.008, 0.068, -7.865], [-11.169, -8.936, -6.376], [-2.234, -4.468, -6.376], [-6.702, -8.936, -6.376], [-6.702, -4.468, -6.376], [-6.702, 0.0, -6.376], [-2.234, 0.0, -6.376], [-11.169, -11.169, -4.653], [-2.234, -6.702, -4.653], [-6.702, -11.169, -4.653], [-6.702, -6.702, -4.653], [-6.702, -2.234, -4.653], [-2.234, -2.234, -4.653], [-8.936, -11.169, -2.929], [-8.936, -6.702, -2.929], [-4.468, -11.169, -2.929], [-4.468, -6.702, -2.929], [-4.468, -2.234, -2.929], [-8.936, -2.234, -2.929], [-8.936, -8.936, -1.464], [-8.936, -4.468, -1.464], [-4.468, -8.936, -1.464], [-4.468, -4.468, -1.464], [-4.468, 0.0, -1.464], [0.0, 0.0, -1.464], [-11.169, -8.936, 0.0], [-2.234, -4.468, 0.0], [-6.702, -8.936, 0.0], [-6.702, -4.468, 0.0], [-6.702, 0.0, 0.0], [-2.234, 0.0, 0.0], [-11.169, -11.169, 1.724], [-2.234, -6.702, 1.724], [-6.702, -11.169, 1.724], [-6.702, -6.702, 1.724], [-6.702, -2.234, 1.724], [-2.234, -2.234, 1.724], [-8.936, -11.169, 3.447], [-8.936, -6.702, 3.447], [-4.468, -11.169, 3.447], [-4.468, -6.702, 3.447], [-4.468, -2.234, 3.447], [-8.936, -2.234, 3.447], [-8.936, -8.936, 4.912], [-8.936, -4.468, 4.912], [-4.468, -8.936, 4.912], [-4.468, -4.468, 4.912], [-4.468, 0.0, 4.912], [0.0, 0.0, 4.912], [-11.169, -8.936, 6.376], [-2.234, -4.468, 6.376], [-6.702, -8.936, 6.376], [-6.702, -4.468, 6.376], [-6.702, 0.0, 6.376], [-2.234, 0.0, 6.376], [-11.244, -11.173, 8.173], [-2.348, -6.714, 8.028], [-6.737, -11.159, 8.222], [-6.942, -6.702, 8.044], [-6.639, -2.224, 8.117], [-2.09, -2.208, 8.149], [-4.489, -12.07, 9.684], [-4.641, -6.905, 9.612], [-9.035, -10.634, 9.785], [-4.371, -2.038, 9.836], [-9.135, -6.607, 9.847], [-8.736, -2.46, 10.099], [-4.323, -4.498, 10.087], [-8.873, -4.623, 11.65], [-12.0, -8.975, 11.917], [-9.462, -7.818, 12.168], [-12.769, -11.96, 12.203], [-7.996, -1.16, 12.246], [-6.34, -9.975, 12.314], [-8.989, -12.92, 12.443], [-9.692, -10.295, 12.432], [-2.734, -4.705, 12.548], [-6.592, -6.072, 12.567], [-5.663, -2.531, 13.906], [-1.648, -1.194, 13.909], [-11.179, -13.148, 13.962], [-7.098, -11.792, 14.024], [-9.587, -3.999, 14.066], [-11.896, -10.532, 14.115], [-8.003, -9.237, 14.128], [-8.704, -6.537, 14.163], [-3.861, -7.925, 14.156], [-4.69, -5.338, 14.18], [-3.175, -3.219, 14.812], [-4.587, -12.529, 14.844], [-10.362, -8.496, 14.862], [-8.151, -1.896, 14.84], [-4.152, -0.514, 14.843], [-7.191, -4.556, 14.832], [-5.457, -9.885, 14.821], [-2.244, -5.972, 14.864], [-9.499, -11.282, 14.849], [-6.298, -7.292, 14.907], [-11.485, -11.942, 16.363], [-7.468, -10.588, 16.35], [-3.442, -9.237, 16.369], [-8.328, -7.906, 16.396], [-9.227, -5.206, 16.376], [-6.57, -13.263, 16.394], [-6.126, -1.197, 16.412], [-4.311, -6.592, 16.408], [-1.201, -2.549, 16.428], [-5.21, -3.874, 16.405], [-9.931, -9.915, 17.096], [-8.596, -0.526, 17.096], [-4.994, -11.262, 17.096], [-2.747, -4.553, 17.111], [-6.789, -5.893, 17.122], [-10.788, -7.278, 17.138], [-7.664, -3.204, 17.113], [-9.034, -12.596, 17.11], [-3.656, -1.888, 17.112], [-5.884, -8.616, 17.132], [-1.661, -1.199, 18.678], [-11.042, -13.278, 18.666], [-7.01, -11.932, 18.666], [-9.679, -3.888, 18.671], [-5.663, -2.545, 18.678], [-3.88, -7.917, 18.704], [-8.796, -6.562, 18.7], [-4.779, -5.211, 18.686], [-11.925, -10.589, 18.687], [-7.908, -9.246, 18.686], [-3.206, -3.223, 19.44], [-8.128, -1.876, 19.432], [-4.108, -0.526, 19.435], [-2.324, -5.882, 19.436], [-7.232, -4.552, 19.443], [-5.447, -9.926, 19.449], [-10.366, -8.579, 19.449], [-6.338, -7.225, 19.441], [-4.552, -12.602, 19.44], [-9.465, -11.27, 19.429], [-1.202, -2.55, 20.998], [-6.116, -1.206, 20.992], [-6.562, -13.27, 20.999], [-9.246, -5.225, 21.014], [-5.22, -3.894, 21.004], [-3.437, -9.254, 21.011], [-8.35, -7.902, 20.994], [-4.328, -6.559, 21.012], [-11.474, -11.934, 21.003], [-7.46, -10.591, 21.003], [-2.774, -4.551, 21.762], [-7.679, -3.219, 21.752], [-3.654, -1.883, 21.754], [-10.809, -7.243, 21.761], [-6.784, -5.901, 21.764], [-4.994, -11.267, 21.746], [-9.919, -9.913, 21.75], [-5.895, -8.571, 21.754], [-8.577, -0.538, 21.74], [-9.011, -12.61, 21.739]]}}, {"contact_face": "(0001)", "contact_strains_percent": [-0.9, -4.6], "area_angstrom2": 119.8, "formula": "Cd24Ru160Te54Zn24", "electron_barrier_eV": 1.2, "hole_barrier_eV": 0.28, "interface_energy_J_per_m2": 1.59, "rough_electron_barriers_at_the_semiconductors_upper_and_lower_faces_from_the_field_in_its_middle_eV": [1.53, 0.86], "depth_of_the_deepest_atom_whose_bonding_differs_from_the_bulks_angstrom": 3.5, "k_mesh": [4, 2, 1], "largest_force_eV_per_angstrom": 0.097, "relaxation_settled": true, "thickest_mixed_layer_angstrom": 0.0, "contact_atoms": 160, "contact_atoms_over_3.6_angstrom_from_the_semiconductors": 120, "structure_from_the_learned_potential": {"lattice_angstrom": [[8.936, 0.0, 0.0], [0.0, 13.403, 0.0], [-3.619, -4.017, 43.967]], "species": ["Ru", "Ru", "Ru", "Ru", "Ru", "Ru", "Ru", "Ru", "Ru", "Ru", "Ru", "Ru", "Ru", "Ru", "Ru", "Ru", "Ru", "Ru", "Ru", "Ru", "Ru", "Ru", "Ru", "Ru", "Ru", "Ru", "Ru", "Ru", "Ru", "Ru", "Ru", "Ru", "Ru", "Ru", "Ru", "Ru", "Ru", "Ru", "Ru", "Ru", "Te", "Te", "Te", "Te", "Te", "Te", "Cd", "Cd", "Cd", "Cd", "Cd", "Cd", "Te", "Te", "Te", "Te", "Te", "Te", "Zn", "Zn", "Zn", "Zn", "Zn", "Zn", "Te", "Te", "Te", "Te", "Te", "Te", "Cd", "Cd", "Cd", "Cd", "Cd", "Cd", "Te", "Te", "Te", "Te", "Te", "Te", "Zn", "Zn", "Zn", "Zn", "Zn", "Zn", "Te", "Te", "Te", "Te", "Te", "Te", "Cd", "Cd", "Cd", "Cd", "Cd", "Cd", "Te", "Te", "Te", "Te", "Te", "Te", "Zn", "Zn", "Zn", "Zn", "Zn", "Zn", "Te", "Te", "Te", "Te", "Te", "Te", "Cd", "Cd", "Cd", "Cd", "Cd", "Cd", "Te", "Te", "Te", "Te", "Te", "Te", "Zn", "Zn", "Zn", "Zn", "Te", "Zn", "Zn", "Te", "Te", "Te", "Te", "Te", "Ru", "Ru", "Ru", "Ru", "Ru", "Ru", "Ru", "Ru", "Ru", "Ru", "Ru", "Ru", "Ru", "Ru", "Ru", "Ru", "Ru", "Ru", "Ru", "Ru", "Ru", "Ru", "Ru", "Ru", "Ru", "Ru", "Ru", "Ru", "Ru", "Ru", "Ru", "Ru", "Ru", "Ru", "Ru", "Ru", "Ru", "Ru", "Ru", "Ru", "Ru", "Ru", "Ru", "Ru", "Ru", "Ru", "Ru", "Ru", "Ru", "Ru", "Ru", "Ru", "Ru", "Ru", "Ru", "Ru", "Ru", "Ru", "Ru", "Ru", "Ru", "Ru", "Ru", "Ru", "Ru", "Ru", "Ru", "Ru", "Ru", "Ru", "Ru", "Ru", "Ru", "Ru", "Ru", "Ru", "Ru", "Ru", "Ru", "Ru", "Ru", "Ru", "Ru", "Ru", "Ru", "Ru", "Ru", "Ru", "Ru", "Ru", "Ru", "Ru", "Ru", "Ru", "Ru", "Ru", "Ru", "Ru", "Ru", "Ru", "Ru", "Ru", "Ru", "Ru", "Ru", "Ru", "Ru", "Ru", "Ru", "Ru", "Ru", "Ru", "Ru", "Ru", "Ru", "Ru", "Ru", "Ru", "Ru", "Ru"], "cartesian_positions_angstrom": [[0.17, 2.671, -16.62], [0.17, 10.71, -16.619], [2.389, 6.691, -16.608], [4.635, 8.026, -16.596], [0.167, 8.023, -16.601], [4.635, 5.357, -16.597], [0.167, 5.359, -16.602], [6.854, 6.691, -16.603], [0.143, 13.393, -16.59], [2.396, 12.05, -16.59], [2.397, 1.332, -16.59], [6.867, 9.366, -16.582], [6.867, 4.015, -16.583], [4.638, 10.722, -16.561], [4.638, 2.66, -16.562], [2.399, 9.374, -16.565], [2.399, 4.007, -16.566], [6.857, 1.328, -16.544], [6.857, 12.054, -16.542], [4.63, 13.393, -16.539], [1.673, 13.392, -14.542], [3.92, 6.691, -14.541], [8.407, 4.012, -14.534], [8.407, 9.37, -14.532], [8.387, 6.691, -14.539], [3.936, 9.36, -14.502], [3.936, 4.022, -14.504], [8.405, 12.044, -14.499], [8.404, 1.338, -14.5], [1.676, 10.706, -14.487], [1.676, 2.675, -14.487], [3.914, 12.048, -14.461], [3.914, 1.333, -14.461], [1.662, 5.38, -14.46], [1.662, 8.0, -14.459], [6.155, 10.686, -14.439], [6.155, 2.695, -14.438], [6.137, 5.374, -14.444], [6.137, 8.006, -14.441], [6.15, 13.391, -14.395], [2.5, 9.289, -12.293], [2.502, 4.091, -12.295], [7.095, 4.139, -12.271], [7.096, 9.241, -12.269], [7.916, 13.396, -12.254], [2.778, 13.395, -12.2], [5.357, 11.671, -11.951], [5.353, 1.704, -11.951], [5.351, 6.688, -11.951], [0.864, 6.69, -11.935], [2.127, 2.125, -10.149], [2.13, 11.262, -10.151], [4.108, 6.699, -9.471], [8.62, 6.698, -9.427], [4.705, 2.225, -9.23], [4.707, 11.175, -9.228], [8.57, 11.162, -9.227], [8.568, 2.235, -9.225], [-0.021, -0.004, -7.825], [8.941, 4.538, -7.905], [8.938, 8.859, -7.904], [4.494, 13.402, -7.778], [4.503, 4.638, -7.873], [4.502, 8.759, -7.872], [6.702, 0.0, -6.376], [6.702, 4.468, -6.376], [6.702, 8.936, -6.376], [2.234, 13.403, -6.376], [2.234, 4.468, -6.376], [2.234, 8.936, -6.376], [6.702, 11.169, -4.653], [6.702, 2.234, -4.653], [6.702, 6.702, -4.653], [2.234, 11.169, -4.653], [2.234, 2.234, -4.653], [2.234, 6.702, -4.653], [0.0, 11.169, -2.929], [8.936, 2.234, -2.929], [0.0, 6.702, -2.929], [4.468, 11.169, -2.929], [4.468, 2.234, -2.929], [4.468, 6.702, -2.929], [0.0, 0.0, -1.464], [8.936, 4.468, -1.464], [8.936, 8.936, -1.464], [4.468, 13.403, -1.464], [4.468, 4.468, -1.464], [4.468, 8.936, -1.464], [6.702, 0.0, 0.0], [6.702, 4.468, 0.0], [6.702, 8.936, 0.0], [2.234, 13.403, 0.0], [2.234, 4.468, 0.0], [2.234, 8.936, 0.0], [6.702, 11.169, 1.724], [6.702, 2.234, 1.724], [6.702, 6.702, 1.724], [2.234, 11.169, 1.724], [2.234, 2.234, 1.724], [2.234, 6.702, 1.724], [0.0, 11.169, 3.447], [8.936, 2.234, 3.447], [0.0, 6.702, 3.447], [4.468, 11.169, 3.447], [4.468, 2.234, 3.447], [4.468, 6.702, 3.447], [0.0, 0.0, 4.912], [8.936, 4.468, 4.912], [8.936, 8.936, 4.912], [4.468, 13.403, 4.912], [4.468, 4.468, 4.912], [4.468, 8.936, 4.912], [6.702, 0.0, 6.376], [6.702, 4.468, 6.376], [6.702, 8.936, 6.376], [2.234, 13.403, 6.376], [2.234, 4.468, 6.376], [2.234, 8.936, 6.376], [6.654, 11.172, 8.148], [6.689, 2.233, 8.127], [6.79, 6.689, 8.185], [2.223, 11.168, 8.126], [2.2, 2.227, 8.147], [2.332, 6.711, 8.18], [4.457, 2.874, 9.663], [-0.017, 10.554, 9.668], [4.423, 11.825, 9.704], [8.899, 1.582, 9.699], [4.551, 7.3, 9.808], [0.087, 6.12, 9.805], [8.91, 11.341, 12.118], [4.489, 2.129, 12.126], [4.546, 11.011, 12.148], [0.083, 2.386, 12.144], [2.39, 4.17, 12.218], [4.121, 6.6, 12.223], [8.6, 6.815, 12.222], [6.862, 9.234, 12.218], [6.865, 4.19, 12.229], [6.347, -0.007, 12.22], [1.889, 0.011, 12.222], [2.383, 9.214, 12.233], [3.228, 2.687, 14.373], [7.698, 10.71, 14.373], [5.462, 12.072, 14.387], [0.994, 1.325, 14.389], [7.689, 2.689, 14.39], [3.221, 10.707, 14.393], [3.243, 8.002, 14.403], [7.706, 8.009, 14.404], [3.239, 5.389, 14.405], [7.712, 5.397, 14.404], [0.997, 12.07, 14.402], [5.464, 1.324, 14.404], [0.971, 4.023, 14.432], [5.442, 4.024, 14.437], [5.438, 9.374, 14.431], [0.973, 9.372, 14.445], [7.715, -0.002, 14.459], [3.247, 13.398, 14.464], [5.464, 6.698, 14.494], [0.997, 6.699, 14.495], [6.984, 12.054, 16.51], [2.516, 1.341, 16.512], [6.974, 4.018, 16.516], [2.505, 4.013, 16.519], [2.518, 12.055, 16.519], [2.506, 9.377, 16.52], [6.986, 1.339, 16.517], [6.972, 9.382, 16.521], [4.737, 2.673, 16.522], [0.269, 10.723, 16.524], [0.271, 2.673, 16.526], [4.739, 10.722, 16.526], [4.743, 5.358, 16.538], [0.274, 8.036, 16.542], [0.277, 5.357, 16.541], [4.744, 8.038, 16.542], [0.297, 13.399, 16.542], [4.766, 13.396, 16.544], [6.99, 6.698, 16.567], [2.523, 6.697, 16.568], [5.473, 6.697, 18.733], [1.006, 6.698, 18.734], [7.707, 8.044, 18.716], [5.474, 9.381, 18.717], [3.239, 8.043, 18.718], [1.007, 9.381, 18.717], [7.708, 10.718, 18.71], [5.476, 12.055, 18.714], [3.239, 10.717, 18.712], [1.008, 12.055, 18.716], [7.71, 13.397, 18.706], [5.476, 1.339, 18.712], [3.242, 13.399, 18.707], [1.008, 1.338, 18.713], [7.707, 2.678, 18.709], [5.474, 4.013, 18.714], [3.239, 2.676, 18.708], [1.007, 4.013, 18.716], [7.707, 5.352, 18.716], [3.239, 5.352, 18.715], [4.749, 8.04, 20.877], [0.282, 8.04, 20.878], [6.984, 9.379, 20.876], [4.748, 10.717, 20.874], [2.516, 9.379, 20.878], [0.282, 10.717, 20.875], [6.985, 12.057, 20.87], [4.75, 13.397, 20.868], [2.517, 12.057, 20.872], [0.283, 13.397, 20.869], [6.986, 1.334, 20.867], [4.75, 2.675, 20.868], [2.517, 1.334, 20.869], [0.282, 2.675, 20.871], [6.984, 4.015, 20.872], [4.749, 5.354, 20.874], [2.516, 4.015, 20.874], [0.282, 5.355, 20.875], [6.986, 6.697, 20.878], [2.517, 6.697, 20.88], [5.476, 6.697, 23.038], [1.009, 6.696, 23.047], [7.711, 8.038, 23.041], [5.476, 9.378, 23.041], [3.24, 8.038, 23.045], [1.01, 9.378, 23.046], [7.711, 10.716, 23.039], [5.477, 12.056, 23.035], [3.24, 10.716, 23.042], [1.01, 12.057, 23.043], [7.711, 13.397, 23.034], [5.477, 1.333, 23.032], [3.241, 13.395, 23.035], [1.009, 1.332, 23.035], [7.708, 2.674, 23.032], [5.477, 4.015, 23.035], [3.241, 2.674, 23.031], [1.008, 4.017, 23.038], [7.711, 5.355, 23.037], [3.24, 5.357, 23.038], [4.746, 8.036, 25.192], [0.288, 8.039, 25.198], [6.983, 9.376, 25.2], [4.746, 10.718, 25.191], [2.515, 9.376, 25.216], [0.288, 10.715, 25.198], [6.991, 12.057, 25.191], [4.751, 13.398, 25.186], [2.519, 12.054, 25.208], [0.285, 13.394, 25.198], [6.988, 1.33, 25.193], [4.75, 2.674, 25.175], [2.519, 1.332, 25.195], [0.283, 2.674, 25.178], [6.988, 4.018, 25.195], [4.751, 5.354, 25.188], [2.519, 4.016, 25.196], [0.285, 5.358, 25.2], [6.991, 6.695, 25.193], [2.519, 6.698, 25.21]]}, "structure_relaxed_in_r2scan": {"lattice_angstrom": [[8.936, 0.0, 0.0], [0.0, 13.403, 0.0], [-3.63, -4.016, 43.965]], "species": ["Ru", "Ru", "Ru", "Ru", "Ru", "Ru", "Ru", "Ru", "Ru", "Ru", "Ru", "Ru", "Ru", "Ru", "Ru", "Ru", "Ru", "Ru", "Ru", "Ru", "Ru", "Ru", "Ru", "Ru", "Ru", "Ru", "Ru", "Ru", "Ru", "Ru", "Ru", "Ru", "Ru", "Ru", "Ru", "Ru", "Ru", "Ru", "Ru", "Ru", "Te", "Te", "Te", "Te", "Te", "Te", "Cd", "Cd", "Cd", "Cd", "Cd", "Cd", "Te", "Te", "Te", "Te", "Te", "Te", "Zn", "Zn", "Zn", "Zn", "Zn", "Zn", "Te", "Te", "Te", "Te", "Te", "Te", "Cd", "Cd", "Cd", "Cd", "Cd", "Cd", "Te", "Te", "Te", "Te", "Te", "Te", "Zn", "Zn", "Zn", "Zn", "Zn", "Zn", "Te", "Te", "Te", "Te", "Te", "Te", "Cd", "Cd", "Cd", "Cd", "Cd", "Cd", "Te", "Te", "Te", "Te", "Te", "Te", "Zn", "Zn", "Zn", "Zn", "Zn", "Zn", "Te", "Te", "Te", "Te", "Te", "Te", "Cd", "Cd", "Cd", "Cd", "Cd", "Cd", "Te", "Te", "Te", "Te", "Te", "Te", "Zn", "Zn", "Zn", "Zn", "Te", "Zn", "Zn", "Te", "Te", "Te", "Te", "Te", "Ru", "Ru", "Ru", "Ru", "Ru", "Ru", "Ru", "Ru", "Ru", "Ru", "Ru", "Ru", "Ru", "Ru", "Ru", "Ru", "Ru", "Ru", "Ru", "Ru", "Ru", "Ru", "Ru", "Ru", "Ru", "Ru", "Ru", "Ru", "Ru", "Ru", "Ru", "Ru", "Ru", "Ru", "Ru", "Ru", "Ru", "Ru", "Ru", "Ru", "Ru", "Ru", "Ru", "Ru", "Ru", "Ru", "Ru", "Ru", "Ru", "Ru", "Ru", "Ru", "Ru", "Ru", "Ru", "Ru", "Ru", "Ru", "Ru", "Ru", "Ru", "Ru", "Ru", "Ru", "Ru", "Ru", "Ru", "Ru", "Ru", "Ru", "Ru", "Ru", "Ru", "Ru", "Ru", "Ru", "Ru", "Ru", "Ru", "Ru", "Ru", "Ru", "Ru", "Ru", "Ru", "Ru", "Ru", "Ru", "Ru", "Ru", "Ru", "Ru", "Ru", "Ru", "Ru", "Ru", "Ru", "Ru", "Ru", "Ru", "Ru", "Ru", "Ru", "Ru", "Ru", "Ru", "Ru", "Ru", "Ru", "Ru", "Ru", "Ru", "Ru", "Ru", "Ru", "Ru", "Ru", "Ru", "Ru", "Ru"], "cartesian_positions_angstrom": [[0.176, 2.673, -16.622], [0.175, 10.71, -16.62], [2.403, 6.692, -16.59], [4.634, 8.026, -16.593], [0.168, 8.022, -16.59], [4.634, 5.356, -16.596], [0.168, 5.36, -16.592], [6.867, 6.692, -16.588], [0.163, 13.394, -16.609], [2.404, 12.043, -16.585], [2.404, 1.342, -16.584], [6.877, 9.372, -16.6], [6.876, 4.013, -16.597], [4.644, 10.714, -16.563], [4.645, 2.669, -16.566], [2.41, 9.38, -16.586], [2.411, 4.006, -16.583], [6.864, 1.338, -16.55], [6.863, 12.046, -16.551], [4.636, 13.394, -16.564], [1.662, 13.396, -14.539], [3.923, 6.692, -14.539], [8.394, 4.005, -14.53], [8.394, 9.376, -14.531], [8.382, 6.692, -14.525], [3.917, 9.361, -14.495], [3.916, 4.021, -14.494], [8.395, 12.056, -14.515], [8.395, 1.33, -14.514], [1.668, 10.699, -14.485], [1.667, 2.686, -14.483], [3.909, 12.059, -14.475], [3.91, 1.325, -14.474], [1.656, 5.377, -14.459], [1.658, 8.008, -14.456], [6.145, 10.684, -14.439], [6.144, 2.702, -14.438], [6.126, 5.371, -14.444], [6.127, 8.014, -14.441], [6.162, 13.396, -14.426], [2.457, 9.332, -12.296], [2.456, 4.062, -12.295], [7.097, 4.159, -12.27], [7.099, 9.234, -12.27], [7.924, 13.397, -12.279], [2.855, 13.398, -12.227], [5.332, 11.642, -11.974], [5.331, 1.75, -11.973], [5.306, 6.695, -11.987], [0.829, 6.694, -11.968], [2.143, 2.162, -10.026], [2.146, 11.224, -10.02], [4.046, 6.7, -9.498], [8.574, 6.7, -9.443], [4.742, 2.235, -9.232], [4.745, 11.166, -9.231], [8.551, 11.171, -9.238], [8.549, 2.23, -9.238], [-0.022, -0.0, -7.818], [8.942, 4.543, -7.902], [8.941, 8.857, -7.902], [4.492, 13.403, -7.77], [4.503, 4.676, -7.854], [4.504, 8.724, -7.854], [6.702, 0.0, -6.376], [6.702, 4.468, -6.376], [6.702, 8.936, -6.376], [2.234, 13.403, -6.376], [2.234, 4.468, -6.376], [2.234, 8.936, -6.376], [6.702, 11.169, -4.653], [6.702, 2.234, -4.653], [6.702, 6.702, -4.653], [2.234, 11.169, -4.653], [2.234, 2.234, -4.653], [2.234, 6.702, -4.653], [0.0, 11.169, -2.929], [8.936, 2.234, -2.929], [0.0, 6.702, -2.929], [4.468, 11.169, -2.929], [4.468, 2.234, -2.929], [4.468, 6.702, -2.929], [0.0, 0.0, -1.464], [8.936, 4.468, -1.464], [8.936, 8.936, -1.464], [4.468, 13.403, -1.464], [4.468, 4.468, -1.464], [4.468, 8.936, -1.464], [6.702, 0.0, 0.0], [6.702, 4.468, 0.0], [6.702, 8.936, 0.0], [2.234, 13.403, 0.0], [2.234, 4.468, 0.0], [2.234, 8.936, 0.0], [6.702, 11.169, 1.724], [6.702, 2.234, 1.724], [6.702, 6.702, 1.724], [2.234, 11.169, 1.724], [2.234, 2.234, 1.724], [2.234, 6.702, 1.724], [0.0, 11.169, 3.447], [8.936, 2.234, 3.447], [0.0, 6.702, 3.447], [4.468, 11.169, 3.447], [4.468, 2.234, 3.447], [4.468, 6.702, 3.447], [0.0, 0.0, 4.912], [8.936, 4.468, 4.912], [8.936, 8.936, 4.912], [4.468, 13.403, 4.912], [4.468, 4.468, 4.912], [4.468, 8.936, 4.912], [6.702, 0.0, 6.376], [6.702, 4.468, 6.376], [6.702, 8.936, 6.376], [2.234, 13.403, 6.376], [2.234, 4.468, 6.376], [2.234, 8.936, 6.376], [6.66, 11.174, 8.127], [6.691, 2.236, 8.104], [6.795, 6.688, 8.169], [2.217, 11.168, 8.105], [2.199, 2.229, 8.128], [2.331, 6.714, 8.168], [4.458, 2.828, 9.674], [-0.016, 10.586, 9.678], [4.423, 11.806, 9.691], [8.896, 1.598, 9.69], [4.557, 7.297, 9.807], [0.09, 6.111, 9.805], [8.878, 11.347, 12.123], [4.431, 2.092, 12.127], [4.514, 11.049, 12.138], [0.046, 2.344, 12.14], [2.368, 4.197, 12.212], [4.139, 6.621, 12.23], [8.608, 6.783, 12.229], [6.842, 9.201, 12.211], [6.847, 4.206, 12.221], [6.338, -0.005, 12.232], [1.878, 0.002, 12.231], [2.374, 9.191, 12.223], [3.24, 2.703, 14.368], [7.709, 10.695, 14.363], [5.473, 12.077, 14.412], [1.006, 1.319, 14.413], [7.703, 2.701, 14.384], [3.237, 10.695, 14.382], [3.254, 8.012, 14.415], [7.722, 8.019, 14.41], [3.253, 5.38, 14.408], [7.721, 5.386, 14.412], [1.006, 12.079, 14.43], [5.474, 1.32, 14.43], [0.991, 4.025, 14.445], [5.462, 4.024, 14.442], [5.459, 9.373, 14.444], [0.996, 9.375, 14.444], [7.716, 0.0, 14.447], [3.248, 13.394, 14.449], [5.468, 6.7, 14.475], [0.999, 6.698, 14.476], [6.987, 12.046, 16.512], [2.521, 1.35, 16.513], [6.971, 4.014, 16.542], [2.504, 4.012, 16.542], [2.521, 12.047, 16.511], [2.503, 9.381, 16.541], [6.99, 1.348, 16.511], [6.972, 9.384, 16.54], [4.736, 2.683, 16.531], [0.267, 10.715, 16.53], [0.271, 2.68, 16.533], [4.738, 10.717, 16.534], [4.754, 5.36, 16.538], [0.286, 8.037, 16.538], [0.286, 5.361, 16.54], [4.754, 8.038, 16.539], [0.289, 13.401, 16.547], [4.756, 13.398, 16.546], [6.983, 6.702, 16.552], [2.516, 6.696, 16.552], [5.474, 6.697, 18.706], [1.006, 6.701, 18.707], [7.712, 8.043, 18.683], [5.478, 9.383, 18.711], [3.244, 8.041, 18.683], [1.01, 9.381, 18.709], [7.714, 10.723, 18.682], [5.476, 12.054, 18.689], [3.245, 10.721, 18.684], [1.009, 12.052, 18.687], [7.71, 13.399, 18.675], [5.477, 1.341, 18.691], [3.242, 13.4, 18.672], [1.008, 1.342, 18.692], [7.714, 2.676, 18.687], [5.477, 4.015, 18.709], [3.246, 2.674, 18.684], [1.01, 4.012, 18.71], [7.711, 5.357, 18.681], [3.244, 5.354, 18.678], [4.748, 8.04, 20.874], [0.281, 8.04, 20.877], [6.982, 9.38, 20.888], [4.746, 10.719, 20.875], [2.513, 9.38, 20.9], [0.282, 10.719, 20.876], [6.98, 12.059, 20.875], [4.744, 13.397, 20.87], [2.512, 12.059, 20.877], [0.279, 13.397, 20.87], [6.981, 1.337, 20.879], [4.747, 2.675, 20.869], [2.514, 1.337, 20.882], [0.279, 2.675, 20.868], [6.982, 4.014, 20.894], [4.746, 5.358, 20.872], [2.514, 4.015, 20.896], [0.281, 5.357, 20.871], [6.982, 6.698, 20.879], [2.513, 6.697, 20.881], [5.478, 6.698, 23.039], [1.01, 6.696, 23.044], [7.712, 8.037, 23.023], [5.48, 9.38, 23.034], [3.242, 8.035, 23.025], [1.012, 9.381, 23.042], [7.712, 10.72, 23.026], [5.478, 12.059, 23.03], [3.243, 10.72, 23.029], [1.009, 12.059, 23.035], [7.711, 13.397, 23.018], [5.478, 1.334, 23.029], [3.243, 13.396, 23.022], [1.01, 1.333, 23.032], [7.712, 2.676, 23.029], [5.478, 4.015, 23.035], [3.243, 2.676, 23.028], [1.011, 4.016, 23.041], [7.711, 5.358, 23.013], [3.243, 5.359, 23.018], [4.746, 8.034, 25.205], [0.285, 8.036, 25.213], [6.982, 9.377, 25.225], [4.746, 10.723, 25.21], [2.512, 9.378, 25.246], [0.285, 10.721, 25.218], [6.983, 12.056, 25.217], [4.746, 13.399, 25.197], [2.509, 12.054, 25.229], [0.279, 13.397, 25.202], [6.981, 1.336, 25.224], [4.75, 2.676, 25.207], [2.514, 1.335, 25.226], [0.283, 2.676, 25.205], [6.981, 4.014, 25.23], [4.747, 5.357, 25.196], [2.513, 4.015, 25.232], [0.279, 5.359, 25.202], [6.982, 6.699, 25.216], [2.508, 6.7, 25.231]]}}], "notes_on_the_results": {"notes": ["in cells 1, 2, 3 and 4 the two interfaces together are rich in the semiconductor's anions, as the search could choose among a face's endings and add atoms; a real contact with fewer to draw on could have another barrier", "at hole barriers under −0.02 eV the Fermi level is inside r²SCAN's own valence band, whose holes may hold the barrier up", "the search could add or remove atoms at the chemical potentials given, as if from a reservoir, and the interface energy includes what that gained; had the two crystals been their only source, with pure elements left over or the alloy's proportions shifted, the same cells would give 1.81 J/m², or less if those elements reacted in turn", "along (001) this ordered alloy is a stack of pure planes, and the search tried only three of each face's four endings, so which parent compound's layer meets the contact, and a surplus of up to a plane, may come from that limit or from only a slight preference"]}, "run_times": ["structure search with the learned potential PET-MAD, 4 runs (191 to 262 atoms): 824 to 1,118 s each on 16 vCPUs (AMD EPYC, Intel Xeon).", "r²SCAN relaxation in our DFT code, 4 runs (191 to 262 atoms): 604 to 956 s each on 60 vCPUs (AMD EPYC, Intel Xeon).", "r²SCAN single point in our DFT code (191 atoms): 3,252 s on 60 vCPUs (Intel Xeon).", "r²SCAN single point in our DFT code, 3 runs (221 to 262 atoms): 311 to 342 s each on 60 vCPUs (AMD EPYC, Intel Xeon)."]}